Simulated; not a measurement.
{"formula": "Na2PbPuCl8", "space_group": "P2/m", "property": "orbital make-up of the electronic states", "method": {"name": "r²SCAN+U (U = 1 eV on Pu), with Löwdin's projections of the states", "program": "dft", "known_error": "We haven't tested it with a U on an f shell, and without a U another choice of orbitals often changes a share by 10 to 60% of itself, and typically moves a centre by 0.1 eV, or by 0.3 for an early metal's d and 0.7 for a metal's p."}, "notes": ["The DFT code projects the states on free atoms' orbitals, made orthogonal by Löwdin's method, and our own script averages over energy, so counts and shares are approximate.", "A shell's centre is the mean energy of the middle 80% of its filled states, over all its element's atoms, and its marks are the means around their 10% and 90% points. Its count includes its share of the bonds, so a formally empty shell has one too.", "Energies are from the valence-band top, and states are counted down to −12 eV, or −17 for Pb 6s, Pb 6p, Pu 6d and Cl 3p. A shell may have gaps between its marks, so its centre is a mean and needn't be a level. Weight in a distant band can pull a mark far out, and the centre too.", "The U lowers the filled states of the shell that it acts on and raises the empty ones, so these figures depend on its size.", "In reality the 5f states of Pu are much changed by spin–orbit coupling and by correlation, which are left out, so their figures are only a rough guide.", "The shares of the highest filled and the lowest empty state are means over any states that are degenerate with them. Those within 0.3 eV can differ, since a flatter band nearby can outweigh that state.", "The rest of the states lies in shells that aren't named, such as most elements' outer s, or in no orbital, as between the atoms. Most metals' empty p shells aren't projected on, so their neighbours' counts and shares take in part of that weight.", "The d shell of Pu is wide enough to take in part of the neighbours' states, so its weight in the filled states can be too high.", "These states are calculated without spin–orbit coupling, which would split Pb 6p.", "The remaining notes are on the crystal's structure and ground state.", "Without spin–orbit coupling, the gap in r²SCAN+U of a compound of Pb, Bi or Po can be far wider than the real one, as it is in PbTe and Bi₂Te₃.", "r²SCAN+U can choose the wrong magnetic order, or give one to a crystal that really has none."], "caution": "The crystal's structure or ground state is in some doubt; see the notes after the results.", "structure": {"cell": {"a": 6.42, "b": 8.505, "c": 6.46, "beta": 92.27}, "sites": [["Na", "2i", 0, 0.2408, 0], ["Pb", "1g", 0.5, 0, 0.5], ["Pu", "1h", 0.5, 0.5, 0.5], ["Cl", "2m", 0.2324, 0, 0.1532], ["Cl", "2n", 0.2398, 0.5, 0.1806], ["Cl", "4o", 0.2712, 0.2776, 0.657]], "relaxed_in": "r²SCAN+U (U = 1 eV on Pu)", "starting_structure": "a calculated one from the Alexandria database"}, "values": {"filled_shells": {"Pb 6s": {"electrons_per_atom": 2.0, "centre_eV": -6.19, "lower_mark_eV": -7.7, "upper_mark_eV": -0.7}, "Pb 6p": {"electrons_per_atom": 1.2, "centre_eV": null, "lower_mark_eV": null, "upper_mark_eV": -1.8}, "Pu 6d": {"electrons_per_atom": 2.2, "centre_eV": null, "lower_mark_eV": null, "upper_mark_eV": -2.6}, "Pu 5f": {"electrons_per_atom": 4.8, "centre_eV": -2.66, "lower_mark_eV": -3.4, "upper_mark_eV": -1.4}, "Cl 3p": {"electrons_per_atom": 5.4, "centre_eV": -2.23, "lower_mark_eV": -3.6, "upper_mark_eV": -1.0}}, "shares_within_0.3_eV_of_the_valence_band_top_percent": {"Cl 3p": 82, "Pb 6s": 13, "Pu 5f": 2, "Pu 6d": 1, "the rest": 1}, "shares_within_0.3_eV_of_the_conduction_band_bottom_percent": {"Pu 5f": 84, "Cl 3p": 14, "the rest": 2}, "shares_of_the_highest_filled_state_percent": {"Cl 3p": 83, "Pb 6s": 14, "Pu 5f": 3, "the rest": 1}, "shares_of_the_lowest_empty_state_percent": {"Pu 5f": 93, "Cl 3p": 6, "the rest": 1}, "other_spins_edge_below_the_valence_band_top_eV": 0.0, "other_spins_edge_above_the_conduction_band_bottom_eV": 1.1, "top_and_bottom_have_opposite_spins": false}, "ground_state": {"method": "r²SCAN+U", "program": "dft", "energy_above_hull_meV_per_atom": 42, "magnetic_order": "ferromagnetic", "kind_of_order_is_decided_in_this_method": false}, "notes_on_the_results": {"notes": ["Part of Pb 6p lies far down, among the s bands, which pull its lower mark down to −14.1 eV, and can pull its centre too, which comes out at −4.40 eV, so neither is given as a value.", "Part of Pu 6d lies far down, among the s bands, which pull its lower mark down to −14.9 eV, and can pull its centre too, which comes out at −5.89 eV, so neither is given as a value.", "The remaining notes are on the crystal's structure and ground state.", "The ground state's moments on plutonium are the spins alone, without the orbital moments that spin–orbit coupling brings. The real moments on plutonium, and their order, may be quite different, or they may vanish.", "The magnetic order is undecided, since the lowest states are too close to rank with confidence.", "The electrons with a U may settle in several states, and this is the lowest that a search found in this cell."]}, "run_times": {"this_property": ["r²SCAN+U single point with density of states (12 atoms, 100 k-points, 567-point k-mesh for the density of states, spin-polarised): 90 s on 16 vCPUs (Intel Xeon)."]}}